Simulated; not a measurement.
{"formula": "Fe2TiGa", "space_group": "Fm-3m", "property": "shifts of the vibrations at Γ with pressure", "method": {"name": "harmonic modes at Γ, from force constants by displacements in r²SCAN, in cells with 2% less and more volume, with the shape and atoms relaxed, in the same magnetic order", "program": "The DFT code, with our own scripts for the modes and their slopes", "known_error": "In our only test on a metal, Sb, the slope was nearly twice the measured one, while in 14 insulators without moments, half of 62 measured slopes, all under 10 cm⁻¹ per GPa, were met within 0.4."}, "notes": ["A Grüneisen parameter is −d ln ν/d ln V, and a slope is that times the frequency over the bulk modulus, both at zero pressure and 0 K.", "In our tests, two codes' Grüneisen parameters differed by up to 0.15 for lines above 170 cm⁻¹, and mostly by up to 0.4 for those from 90 to 150, and none under 90 was compared. For a line near 90 cm⁻¹ that pressure softens fast, they were −5.9 and −4.4.", "In our tests on 20 non-magnetic metals in r²SCAN, 1.5 times the k-points along each axis changed the highest line's Grüneisen parameter by 3% or less in 18, and by 10 and 14% in the other two.", "The k-points can move a metal's low modes far: in our tests a denser mesh raised one by half in one metal, and made a large imaginary one real in another.", "The remaining notes are on the crystal's structure and ground state.", "r²SCAN puts the magnetic metals Cr, Fe and Co too low in energy beside many of their compounds, so one that has been made can seem unstable, most of all where that element is among its competing phases.", "r²SCAN can give a metal moments that are too large, or that the real one lacks, and can choose the wrong order."], "caution": "Some of these results are doubtful; see the notes after them.", "values": {"highest_mode_slope_cm-1_per_GPa": 2.8, "highest_mode_gruneisen_parameter": 1.19, "least_gruneisen_parameter_of_modes_from_50_cm-1": 1.19, "modes": [{"frequency_cm-1": 117, "symmetry": "T2g", "allowed_in": "Raman", "gruneisen_parameter": 4.4, "slope_cm-1_per_GPa": 4.3, "kinetic_energy_and_motion": "Fe 100%"}, {"frequency_cm-1": 210, "symmetry": "T1u", "allowed_in": "infrared", "gruneisen_parameter": 1.8, "slope_cm-1_per_GPa": 3.2, "kinetic_energy_and_motion": "Ga 66%, Ti 25%"}, {"frequency_cm-1": 279, "symmetry": "T1u", "allowed_in": "infrared", "gruneisen_parameter": 1.19, "slope_cm-1_per_GPa": 2.8, "kinetic_energy_and_motion": "Ti 55%, Fe 41%"}], "bulk_modulus_GPa": 119}, "structure": {"cell": {"a": 5.962}, "sites": [["Fe", "8c", 0.25, 0.25, 0.25], ["Ti", "4a", 0, 0, 0], ["Ga", "4b", 0.5, 0.5, 0.5]], "relaxed_in": "r²SCAN", "starting_structure": "a measured one from the Crystallography Open Database"}, "ground_state": {"method": "r²SCAN", "program": "dft", "energy_above_hull_meV_per_atom": 103, "magnetic_order": "ferrimagnetic"}, "notes_on_the_results": {"notes": ["In frozen waves, with the same functional and other k-points, the mode nearest to the one at 117 cm⁻¹ lies at 128, so that frequency is doubtful.", "If it's really a metal, free electrons largely hide the infrared lines.", "Its harmonic spectrum, by frozen waves, has a mode of 218i cm⁻¹ at L, so the crystal may distort at 0 K, and all of this is for the undistorted structure. r²SCAN can invent an imaginary mode in a magnetic metal: in our test it gave a stable ferromagnet (hcp Co) a large one, in two programs.", "The remaining notes are on the crystal's structure and ground state.", "Its volume ends 6% larger than in the measured structure from which it began, which is beyond the usual error."]}, "run_times": {"this_property": ["r²SCAN relaxation in a fixed cell, 3 runs (4 atoms, 16×16×16 k-mesh, spin-polarised, 1 step): 7 to 9 s each on 16 vCPUs (AMD EPYC), summing to 24 s.", "r²SCAN finite-difference Γ-point phonons with their ground state, 3 runs (4 atoms, 16×16×16 k-mesh, spin-polarised): 99 s to 2.1 min each on 16 vCPUs (AMD EPYC), summing to 5.9 min.", "Together these used 1.7 vCPU-hours."]}}